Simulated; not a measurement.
{"formula": "Y6BiAs2P3", "space_group": "C2/m", "property": "orbital make-up of the electronic states", "method": {"name": "r²SCAN, with Löwdin's projections of the states", "program": "our DFT code", "known_error": "In our tests on 61 crystals, our DFT code and VASP agreed within 0.05 eV on a centre and 1 point on a share nine times in ten, but another choice of orbitals often changes a share by 10 to 60% of itself, and typically moves a centre by 0.1 eV, or by 0.3 for an early metal's d and 0.7 for a metal's p."}, "notes": ["Our DFT code projects the states on free atoms' orbitals, made orthogonal by Löwdin's method, and our own script averages over energy, so counts and shares are approximate.", "A shell's centre is the mean energy of the middle 80% of its filled states, over all its element's atoms, and its marks are the means around their 10% and 90% points. Its count includes its share of the bonds, so a formally empty shell has one too.", "Energies are from the Fermi level, and states are counted down to −17 eV. A shell may have gaps between its marks, so its centre is a mean and needn't be a level. Weight in a distant band can pull a mark far out, and the centre too.", "Densities of states are of both spins, and are converged to about 5%, except beside narrow peaks and in dips. Those at the Fermi level are averaged over about 0.1 eV, so beside a steep edge they take in its tail.", "The rest of the states lies in shells that aren't named, such as most elements' outer s, or in no orbital, as between the atoms. Most metals' empty p shells aren't projected on, so their neighbours' counts and shares take in part of that weight.", "The d shell of Y is wide enough to take in part of the neighbours' states, so its weight in the filled states and at the Fermi level can be too high.", "These states are calculated without spin–orbit coupling, which would split Bi 6p."], "structure": {"cell": {"a": 18.01, "b": 4.105, "c": 8.292, "beta": 103.45}, "sites": [["Y", "4i", 0.167, 0, 0.5864], ["Y", "4i", 0.1744, 0, 0.0846], ["Y", "4i", 0.4989, 0, 0.2699], ["Bi", "2a", 0, 0, 0], ["As", "4i", 0.3329, 0, 0.6653], ["P", "2c", 0, 0, 0.5], ["P", "4i", 0.334, 0, 0.1684]], "relaxed_in": "r²SCAN", "starting_structure": "a calculated one from the Alexandria database"}, "values": {"filled_shells": {"Y 4d": {"electrons_per_atom": 1.9, "centre_eV": null, "lower_mark_eV": null, "upper_mark_eV": -1.1}, "Bi 6s": {"electrons_per_atom": 1.6, "centre_eV": -10.64, "lower_mark_eV": -11.1, "upper_mark_eV": -9.6}, "Bi 6p": {"electrons_per_atom": 3.8, "centre_eV": -1.94, "lower_mark_eV": -3.6, "upper_mark_eV": -0.7}, "As 4s": {"electrons_per_atom": 1.5, "centre_eV": -10.33, "lower_mark_eV": -10.7, "upper_mark_eV": -9.7}, "As 4p": {"electrons_per_atom": 4.0, "centre_eV": -2.22, "lower_mark_eV": -3.6, "upper_mark_eV": -1.1}, "P 3p": {"electrons_per_atom": 4.0, "centre_eV": -2.51, "lower_mark_eV": -3.7, "upper_mark_eV": -1.4}}, "states_at_the_fermi_level_per_eV_per_atom": 0.1, "mean_states_per_eV_per_atom_in_ranges_from_the_fermi_level": {"−1.5 to 0 eV": 0.37, "−0.3 to 0 eV": 0.1, "0 to 0.3 eV": 0.096, "0 to 1.5 eV": 0.22}, "shares_at_the_fermi_level_percent": {"Y 4d": 56, "P 3p": 15, "Bi 6p": 14, "As 4p": 12, "the rest": 3}, "states_at_the_fermi_level_per_eV_per_atom_of_its_element": {"Y 4d": 0.12, "Bi 6s": 0.0, "Bi 6p": 0.18, "As 4s": 0.0, "As 4p": 0.073, "P 3p": 0.061}}, "ground_state": {"method": "r²SCAN", "program": "our DFT code", "energy_above_hull_meV_per_atom": 39, "magnetic_order": "none"}, "notes_on_the_results": {"notes": ["Part of Y 4d lies far down, among the s bands, which pull its lower mark down to −8.8 eV, and can pull its centre too, which comes out at −2.83 eV, so neither is given as a value.", "Within 1.5 eV of the Fermi level the density of states, per eV and atom and averaged over about 0.1 eV, is highest (0.75) at −1.45 eV. It stays above half of that from −2.78 to −0.88 eV, which reaches beyond those 1.5 eV. Within 1.5 eV of the Fermi level it is lowest (0.092) at +0.05 eV."]}, "run_times": {"this_property": ["Our DFT code, r²SCAN single point with density of states (12 atoms, 405 k-points, 2,312-point k-mesh for the density of states): 77 s on 16 vCPUs (AMD EPYC)."]}}